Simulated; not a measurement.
{"property": "hyperfine couplings of a paramagnetic defect, as ESR and ENDOR would see them", "host": "α-Al₂O₃", "formula": "Al2O3", "defect": "Ga on a site of Al", "symbol": "Ga_Al", "charge": -1, "spin_S": "1/2", "method": "Every coupling is calculated by DFT, and not measured, in the plane-wave PAW program VASP 6.6.1 (a patched build), with the tensors as in Szász, Hornos, Marsman and Gali (Phys. Rev. B 88, 075202). Each is under its method's name: the screened hybrid HSE06; DD-PBE0, an unscreened hybrid with a share of 1/ε∞ = 0.322 of exact exchange (with ε∞ from r²SCAN in our DFT code); the meta-GGA r²SCAN; or the GGA PBEsol. With less exact exchange a trapped carrier tends to spread further. The cell has 190 sites, on r²SCAN's lattice from our DFT code, with the Γ point alone, a cutoff of 405 eV and the PAW files Al_GW, Ga_d_GW and O. The starting structure and the spin came from an earlier search over sites, shapes and spins, in r²SCAN and HSE06 in our DFT code. HSE06 relaxed it at that spin, aiming at forces under 0.05 eV/Å. Each method was then made self-consistent at that one structure and spin, from HSE06's orbitals. The contact term includes VASP's perturbative term for the core's polarisation at O, which VASP finds with a GGA's potential in every method. It leaves out the frozen core's polarisation at Al and Ga. The calculation is scalar-relativistic, with no spin–orbit coupling, and so has no g shift and no orbital term. It has no vibrations either. Nuclear spins, moments and abundances are from EasySpin's table, after Stone (IAEA INDC(NDS)-0658 and 0650).", "lab_check": "For nuclei other than transition-metal guests' own, the method passed its check against 73 measured couplings of 45 centres: HSE06's median error in a coupling's size was 7%, with 65 within 30%. DD-PBE0's was 7%, r²SCAN's 10% and PBEsol's 19%. HSE06's median error in 16 measured quadrupole couplings' sizes was 8%, and 58 of 71 centres had the point group of their source's model. Signs weren't checked, and many of the measured values were read from abstracts or from others' tables. Another 8 measured centres have no finished calculation.", "known_error": "In tests in HSE06 on a few centres, the largest coupling of the atom with the most spin changed by up to 7% in a cell twice as large (5 centres, in SiC, AlN, Si₃N₄ and HfO₂), by up to 3% with a higher cutoff and finer grids (9 centres), and by under 1% when relaxed further (10). In the first two of those tests, weaker couplings changed by up to 11% and 6%. All of those were at the Γ point. For five more centres in smaller cells of InGaZnO₄, In₂O₃ and ZnO, three of them at a mean-value point, the higher cutoff and finer grids changed none by over 4%. In narrower gaps the spin reaches further, and the errors are larger: for Se⁺ in Si, in PBEsol, 512 sites on a mesh changed the nearest Si's coupling by about 20%, and a weaker one by over a factor of two. Each PAW file was tested on a few small radicals or free ions, against all-electron X2C in PySCF in the same functional, with the coupling's operator by our own code. Each isotope below has VASP's error in a for the worst test with s-like spin, and for the worst with pure p or d spin, whose a comes from polarisation alone, where there was such a test. Those errors are percentages of the all-electron HSE06 value, and a positive one lies on the side away from zero. With p or d spin, much of r²SCAN's and PBEsol's difference from HSE06 in a is this error in the core's treatment, so b and the atoms' spins compare the functionals more fairly. The field gradients weren't tested in that way. Quadrupole couplings of B, Zn, Ga, Ge and In may be somewhat off. Searching 61 defects again, with three times the random moves, found a lower state at 7 of their 183 stable charges (4%).", "definitions": "Couplings are for H = S·A·I, with the state's whole spin S, and include the sign of the isotope's magnetic moment. The isotropic part a is the contact term. The axial part b is half of the dipolar principal value of largest size, so an axial tensor has a + 2b along its axis and a − b across it. At g = 2, 28.0 MHz splits a line by 1 mT. Vzz is the electric field gradient's principal value of largest size, and η is |Vxx − Vyy|/|Vzz|. In the methods other than HSE06, b and Vzz are from the principal values whose axes lie nearest to HSE06's. An atom's spin is the net spin, in electrons, of all the space that is nearer to it than to any other atom, so a vacancy's is shared among its neighbours. The parts by angular momentum are those within its PAW sphere, which misses much of a diffuse orbital and can take in some of a neighbour's. Places are in Å from the defect's middle. They and the axes are in the Cartesian frame of the primitive cell below. A small v is a vacancy.", "notes": ["In the search this charge was never the lowest, at any Fermi level in the gap, so it would be seen only out of equilibrium, as after light or irradiation.", "The quadrupole coupling of Al may be somewhat too small, through its PAW file."], "structure_in_HSE06": {"in_words": "One Ga lies on a 6-fold site of Al, with 6 O at 2.00 to 2.26 Å.", "atoms_as_element_x_y_z_spin": ["Ga 0.00 0.00 0.00 0.44", "O -1.06 1.59 -0.61 0.11", "O -0.84 -1.71 -0.61 0.11", "O 1.91 0.12 -0.61 0.11", "O -1.53 0.03 1.66 0.04", "O 0.79 1.31 1.67 0.04", "O 0.74 -1.34 1.67 0.04"]}, "spin_on_all_atoms_by_element": {"HSE06": {"Al": 0.03, "Ga": 0.44, "O": 0.53}, "DD-PBE0": {"Al": 0.03, "Ga": 0.45, "O": 0.53}, "r²SCAN": {"Al": 0.04, "Ga": 0.43, "O": 0.53}, "PBEsol": {"Al": 0.07, "Ga": 0.38, "O": 0.56}}, "isotopes": {"⁶⁹Ga": {"I": "3/2", "γ/2π_MHz/T": 10.248, "Q_barn": 0.171, "natural_abundance_percent": 60.108, "tests_on_radicals": {"with s-like spin": {"all_electron_a_in_HSE06_MHz": 1783, "VASP's_error_percent": {"HSE06": -1, "r²SCAN": -3, "PBEsol": 0}}, "with pure p spin": {"all_electron_a_in_HSE06_MHz": -310, "VASP's_error_percent": {"HSE06": 22, "r²SCAN": 31, "PBEsol": 5}}, "VASP's_error_in_b_in_HSE06_percent": -2}}, "¹⁷O": {"I": "5/2", "γ/2π_MHz/T": -5.774, "Q_barn": -0.0256, "natural_abundance_percent": 0.038, "tests_on_radicals": {"with s-like spin": {"all_electron_a_in_HSE06_MHz": -275, "VASP's_error_percent": {"HSE06": 3, "r²SCAN": 15, "PBEsol": 6}}, "with pure p spin": {"all_electron_a_in_HSE06_MHz": -58.8, "VASP's_error_percent": {"HSE06": 5, "r²SCAN": 69, "PBEsol": 19}}, "VASP's_error_in_b_in_HSE06_percent": 2}}, "²⁷Al": {"I": "5/2", "γ/2π_MHz/T": 11.103, "Q_barn": 0.1466, "natural_abundance_percent": 100.0, "tests_on_radicals": {"with s-like spin": {"all_electron_a_in_HSE06_MHz": 640, "VASP's_error_percent": {"HSE06": -1, "r²SCAN": -5, "PBEsol": 0}}, "with pure p spin": {"all_electron_a_in_HSE06_MHz": -118, "VASP's_error_percent": {"HSE06": 4, "r²SCAN": 11, "PBEsol": -4}}, "VASP's_error_in_b_in_HSE06_percent": 0}}}, "about_the_shells": "No symmetry was imposed on the runs. The approximate point group has those of the crystal's operations that keep the nearby atoms within 0.07 Å (0.2 Å in a flexible network, if its bonds match), and the main spins and their couplings within 15%, in HSE06 or on a mesh if one was run. Spins and tensors are averaged over it, since the supercell and its k-point often have less symmetry than the defect. Where they split like nuclei by more than that, the group found is too low. A shell is the nuclei of one element that lie about as far from the defect's middle and whose principal values match within about 5% of the largest, by symmetry or by chance. Its values are their mean, and its place, neighbours and axis are those of one of them. Only the defect's own atoms, those with the most spin and the most strongly coupled are given, and none that lies nearly as close to the defect's image in the next cell. The values are for one frozen structure, whose spin can be gathered on fewer atoms than ESR finds. A real centre that hops or tunnels between like distortions shows their average, and one on another of the host's sites may differ.", "approximate_point_group": "C3", "shells": [{"nucleus": "⁶⁹Ga", "count": 1, "role": "the defect's own and the one with the most spin in HSE06", "place_Å": "0.00 0.00 0.00", "neighbours": "6 O at 2.00 to 2.26 Å", "spin_on_each_atom": {"HSE06": 0.442, "DD-PBE0": 0.45, "r²SCAN": 0.434, "PBEsol": 0.379}, "spin_in_its_sphere_in_HSE06": {"s": 0.425, "p": 0.007, "d": 0.001}, "isotropic_a_MHz": {"HSE06": 9066, "DD-PBE0": 9341, "r²SCAN": 8891, "PBEsol": 7688}, "axial_b_MHz": {"HSE06": 4.59, "DD-PBE0": 5.2, "r²SCAN": 5.1, "PBEsol": 2.61}, "principal_values_in_HSE06_MHz": [9075, 9062, 9062], "quadrupole_coupling_eQVzz/h_MHz": {"HSE06": 20.0, "DD-PBE0": 20.0, "r²SCAN": 19.7, "PBEsol": 20.1}, "η_in_HSE06": 0.0}, {"nucleus": "¹⁷O", "count": 3, "place_Å": "-1.06 1.59 -0.61", "from_the_nearest_atom_with_the_most_spin_Å": 2.0, "neighbours": "3 Al at 1.80 to 1.91 Å and 1 Ga at 2.00 Å", "spin_on_each_atom": {"HSE06": 0.108, "DD-PBE0": 0.11, "r²SCAN": 0.108, "PBEsol": 0.102}, "spin_in_its_sphere_in_HSE06": {"s": 0.018, "p": 0.074}, "isotropic_a_MHz": {"HSE06": -167, "DD-PBE0": -171, "r²SCAN": -167, "PBEsol": -150}, "core's_part_of_a_in_HSE06_MHz": 10.7, "axial_b_MHz": {"HSE06": -16.2, "DD-PBE0": -16.7, "r²SCAN": -16.2, "PBEsol": -14.6}, "principal_values_in_HSE06_MHz": [-200, -151, -151], "axis_of_b_in_HSE06": "-0.57 0.81 -0.17", "quadrupole_coupling_eQVzz/h_MHz": {"HSE06": 1.96, "DD-PBE0": 1.98, "r²SCAN": 1.87, "PBEsol": 1.81}, "η_in_HSE06": 0.74}, {"nucleus": "¹⁷O", "count": 3, "place_Å": "0.74 -1.34 1.67", "from_the_nearest_atom_with_the_most_spin_Å": 2.26, "neighbours": "3 Al at 1.81 to 1.92 Å", "spin_on_each_atom": {"HSE06": 0.039, "DD-PBE0": 0.039, "r²SCAN": 0.038, "PBEsol": 0.04}, "spin_in_its_sphere_in_HSE06": {"s": 0.006, "p": 0.024}, "isotropic_a_MHz": {"HSE06": -53.0, "DD-PBE0": -52.8, "r²SCAN": -53.7, "PBEsol": -53.3}, "core's_part_of_a_in_HSE06_MHz": 3.45, "axial_b_MHz": {"HSE06": -5.44, "DD-PBE0": -5.53, "r²SCAN": -5.27, "PBEsol": -5.17}, "principal_values_in_HSE06_MHz": [-63.9, -47.6, -47.6], "axis_of_b_in_HSE06": "0.19 -0.56 0.81", "quadrupole_coupling_eQVzz/h_MHz": {"HSE06": 2.41, "DD-PBE0": 2.43, "r²SCAN": 2.24, "PBEsol": 2.14}, "η_in_HSE06": 0.72}, {"nucleus": "¹⁷O", "count": 3, "place_Å": "-3.18 2.67 -0.58", "from_the_nearest_atom_with_the_most_spin_Å": 4.2, "neighbours": "4 Al at 1.82 to 2.03 Å", "spin_on_each_atom": {"HSE06": 0.005, "DD-PBE0": 0.005, "r²SCAN": 0.005, "PBEsol": 0.006}, "spin_in_its_sphere_in_HSE06": {"s": 0.001, "p": 0.002}, "isotropic_a_MHz": {"HSE06": -9.89, "DD-PBE0": -9.02, "r²SCAN": -11.3, "PBEsol": -14.5}, "core's_part_of_a_in_HSE06_MHz": 0.25, "axial_b_MHz": {"HSE06": -0.65, "DD-PBE0": -0.65, "r²SCAN": -0.68, "PBEsol": -0.66}, "principal_values_in_HSE06_MHz": [-11.2, -9.26, -9.22], "axis_of_b_in_HSE06": "0.91 -0.39 -0.14", "quadrupole_coupling_eQVzz/h_MHz": {"HSE06": 2.17, "DD-PBE0": 2.17, "r²SCAN": 2.05, "PBEsol": 2.02}, "η_in_HSE06": 0.92}, {"nucleus": "²⁷Al", "count": 3, "place_Å": "-2.38 -1.37 2.43", "from_the_nearest_atom_with_the_most_spin_Å": 3.67, "neighbours": "6 O at 1.81 to 1.99 Å", "spin_on_each_atom": {"HSE06": 0.002, "DD-PBE0": 0.002, "r²SCAN": 0.002, "PBEsol": 0.003}, "spin_in_its_sphere_in_HSE06": {"s": 0.001, "p": 0.001}, "isotropic_a_MHz": {"HSE06": 9.09, "DD-PBE0": 7.86, "r²SCAN": 9.97, "PBEsol": 14.6}, "axial_b_MHz": {"HSE06": 0.4, "DD-PBE0": 0.4, "r²SCAN": 0.37, "PBEsol": 0.36}, "principal_values_in_HSE06_MHz": [9.89, 8.92, 8.48], "axis_of_b_in_HSE06": "0.41 0.85 -0.33", "quadrupole_coupling_eQVzz/h_MHz": {"HSE06": -3.96, "DD-PBE0": -4.0, "r²SCAN": -3.76, "PBEsol": -3.73}, "η_in_HSE06": 0.69}, {"nucleus": "¹⁷O", "count": 3, "place_Å": "0.92 -1.38 -2.73", "from_the_nearest_atom_with_the_most_spin_Å": 3.2, "neighbours": "4 Al at 1.86 to 1.99 Å", "spin_on_each_atom": {"HSE06": 0.008, "DD-PBE0": 0.008, "r²SCAN": 0.007, "PBEsol": 0.007}, "spin_in_its_sphere_in_HSE06": {"s": 0.001, "p": 0.001}, "isotropic_a_MHz": {"HSE06": -8.0, "DD-PBE0": -7.46, "r²SCAN": -8.7, "PBEsol": -10.9}, "core's_part_of_a_in_HSE06_MHz": 0.1, "axial_b_MHz": {"HSE06": -0.59, "DD-PBE0": -0.62, "r²SCAN": -0.67, "PBEsol": -0.47}, "principal_values_in_HSE06_MHz": [-9.19, -7.42, -7.39], "axis_of_b_in_HSE06": "-0.36 0.53 0.77", "quadrupole_coupling_eQVzz/h_MHz": {"HSE06": 2.29, "DD-PBE0": 2.3, "r²SCAN": 2.19, "PBEsol": 2.12}, "η_in_HSE06": 0.42}, {"nucleus": "²⁷Al", "count": 3, "place_Å": "-0.02 -2.78 -1.91", "from_the_nearest_atom_with_the_most_spin_Å": 3.37, "neighbours": "6 O at 1.85 to 1.99 Å", "spin_on_each_atom": {"HSE06": 0.002, "DD-PBE0": 0.001, "r²SCAN": 0.002, "PBEsol": 0.002}, "spin_in_its_sphere_in_HSE06": {"s": 0.001}, "isotropic_a_MHz": {"HSE06": 6.0, "DD-PBE0": 4.74, "r²SCAN": 6.96, "PBEsol": 11.5}, "axial_b_MHz": {"HSE06": 0.54, "DD-PBE0": 0.54, "r²SCAN": 0.51, "PBEsol": 0.49}, "principal_values_in_HSE06_MHz": [7.08, 5.71, 5.2], "axis_of_b_in_HSE06": "-0.45 0.58 0.68", "quadrupole_coupling_eQVzz/h_MHz": {"HSE06": -5.34, "DD-PBE0": -5.4, "r²SCAN": -5.12, "PBEsol": -5.07}, "η_in_HSE06": 0.29}, {"nucleus": "²⁷Al", "count": 3, "place_Å": "-0.01 2.75 -4.08", "from_the_nearest_atom_with_the_most_spin_Å": 4.92, "neighbours": "6 O at 1.85 to 1.99 Å", "spin_on_each_atom": {"HSE06": 0.001, "DD-PBE0": 0.001, "r²SCAN": 0.001, "PBEsol": 0.001}, "spin_in_its_sphere_in_HSE06": {"s": 0.001}, "isotropic_a_MHz": {"HSE06": 5.44, "DD-PBE0": 4.59, "r²SCAN": 6.49, "PBEsol": 10.2}, "axial_b_MHz": {"HSE06": 0.19, "DD-PBE0": 0.2, "r²SCAN": 0.19, "PBEsol": 0.17}, "principal_values_in_HSE06_MHz": [5.83, 5.26, 5.24], "axis_of_b_in_HSE06": "0.00 -0.56 0.83", "quadrupole_coupling_eQVzz/h_MHz": {"HSE06": 2.25, "DD-PBE0": 2.28, "r²SCAN": 2.13, "PBEsol": 2.14}, "η_in_HSE06": 0.44}], "agreement_between_methods": {"about": "Each is against HSE06. The overlap is 1 − Σ|s − s′|/Σ(|s| + |s′|) over all atoms, and is 1 where their spins are the same. The counts and the mean are over the shells above that have a principal value of 5 MHz or more in HSE06, and the mean is of the changes' sizes, in the principal value whose axis lies nearest to that of HSE06's largest.", "DD-PBE0": {"overlap_of_the_atoms'_spins": 0.99, "shells_with_the_same_sign_of_a": "8 of 8", "same_strongest_shell": true, "mean_change_in_the_largest_principal_value_percent": 8}, "r²SCAN": {"overlap_of_the_atoms'_spins": 0.98, "shells_with_the_same_sign_of_a": "8 of 8", "same_strongest_shell": true, "mean_change_in_the_largest_principal_value_percent": 8}, "PBEsol": {"overlap_of_the_atoms'_spins": 0.92, "shells_with_the_same_sign_of_a": "8 of 8", "same_strongest_shell": true, "mean_change_in_the_largest_principal_value_percent": 38}}, "host_crystal": {"space_group": "R-3c", "primitive_cell_Å": ["-4.7596 0.0000 0.0000", "2.3798 -4.1219 0.0000", "-2.3798 1.3740 4.3321"], "supercell_matrix": [[-2, -3, -1], [0, 2, -1], [3, 0, -1]], "nearest_image_Å": 12.7}, "run_times": ["a rough start in PBEsol or PBEsol+U, an HSE06 relaxation, and the couplings in HSE06 and then in the three other methods, in VASP (190 atoms): 2,564 s on 16 vCPUs (AMD EPYC)."]}